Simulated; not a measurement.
{"formula": "KLi2BO3", "space_group": "Pnma", "property": "surface energy and band edges", "of": {"face": "(0 1 0)", "termination": "Li, with O at 0.13 Å beneath it as cut"}, "method": {"name": "r²SCAN on a slab, with HSE06 for the band edges that are marked so", "program": "dft", "known_error": "In our tests on ten faces, ionisation energies were on average 0.4 eV off in HSE06 and 0.8 in r²SCAN, and up to 1.1 and 1.7 too low (MgO), and seven faces' affinities 0.3 and 0.4 eV off on average, and up to 0.9 and 1.2; the surface energy is untested."}, "notes": ["The band edges are the crystal's own, and leave out the face's states in the gap.", "The cut breaks 15.7 K–O (2.74 to 3.19 Å) and 15.7 Li–O (1.97 to 2.04 Å) bonds per nm², for the two new faces together.", "The slab is bare and stoichiometric. A learned potential (PET-OMat) chose its cut and starting positions, from which r²SCAN relaxed it, with its middle held. A reconstruction may have been missed.", "The remaining notes are on the crystal's structure and ground state.", "The gap in r²SCAN is typically 20 to 30% too narrow, by our tests."], "values": {"surface_energy_J_per_m2": 0.47, "ionisation_energy_eV": 5.05, "electron_affinity_eV": 0.14, "ionisation_energy_hse06_eV": 5.91, "electron_affinity_hse06_eV": -0.06, "filled_surface_states_above_valence_top_eV": 0.11, "tensile_surface_stress_averaged_over_directions_N_per_m": 0.0, "outer_atoms_move_out_from_slab_middle_A": {"Li": -0.26}}, "structure": {"cell": {"a": 7.924, "b": 6.382, "c": 6.433}, "sites": [["K", "4c", 0.0061, 0.25, 0.1042], ["Li", "8d", 0.1402, 0.0398, 0.5344], ["B", "4c", 0.3454, 0.25, 0.8292], ["O", "4c", 0.4621, 0.25, 0.9924], ["O", "8d", 0.2111, 0.5597, 0.2571]], "relaxed_in": "r²SCAN", "starting_structure": "a measured one from the Crystallography Open Database", "slab": {"atoms": 84, "thickness_A": 19.1, "surface_cell": {"a": 6.43, "b": 7.92, "gamma": 90.0}}}, "ground_state": {"method": "r²SCAN", "program": "dft", "energy_above_hull_meV_per_atom": 0, "magnetic_order": "none"}, "notes_on_the_results": {"notes": ["The slab's lowest empty level lies 0.5 eV below the crystal's conduction band. It isn't counted as a state of the face, since it is bound by under 0.7 eV, if at all, and so probably spreads into the vacuum."]}, "run_times": {"this_property": ["The learned potential PET-OMat, first guess at the structure, which DFT may not use (28 atoms): 21 s on 4 vCPUs (AMD EPYC).", "The learned potential PET-OMat, screening and relaxations of candidate slabs, 4 runs: from 3.2 min (at most 128 atoms, 1 face) to 18 min (at most 128 atoms, 12 faces) on 16 vCPUs (AMD EPYC), summing to 31 min.", "r²SCAN relaxation in a fixed cell, 10 runs (cell with vacuum): from 18 s (84 atoms, 9 k-points, 4 steps) to 61 s (140 atoms, 6 k-points, 6 steps) on 16 vCPUs (AMD EPYC), summing to 5.0 min.", "r²SCAN single point, 12 runs (cell with vacuum): from 16 s (84 atoms, 4 k-points) to 60 s (84 atoms, 16 k-points) on 16 vCPUs (AMD EPYC), summing to 5.4 min.", "r²SCAN single point, 6 runs: from 11 s (28 atoms, 54 k-points) to 30 s (56 atoms, 4 k-points, cell with vacuum) on 4 vCPUs (AMD EPYC), summing to 2.2 min.", "r²SCAN single point with band energies, 5 runs (cell with vacuum): from 39 s (84 atoms, 16 k-points, bands at 16 k-points) to 79 s (140 atoms, 9 k-points, bands at 14 k-points) on 16 vCPUs (AMD EPYC), summing to 4.5 min.", "r²SCAN single point with band energies, 2 runs (28 atoms, bands at 1 k-point): 9 s (3×3×3 k-mesh) and 10 s (24 k-points) on 4 vCPUs (AMD EPYC).", "HSE06 single point, 6 runs: from 13 s (28 atoms, 3×3×3 k-mesh) to 73 s (84 atoms, 4 k-points, cell with vacuum) on 16 vCPUs (AMD EPYC), summing to 3.9 min.", "Together these used 13 vCPU-hours.", "These runs were for 5 cuts of its faces together."]}}